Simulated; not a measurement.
{"formula": "CoNiCu", "space_group": "P3m1", "property": "Bader charges", "method": {"name": "r²SCAN, with Bader's analysis of the density", "program": "our DFT code", "known_error": "In our tests on over 100 crystals, our DFT code's and VASP's mean charges of an element differed by 0.01 e in the median, and by about 0.3 e at most, in perchlorates, where our DFT code's match a calculation with all the electrons."}, "notes": ["A Bader charge is not an oxidation state: in a salt it's usually smaller, and in an alloy it also counts how the atoms share the space.", "Our own script averages the atoms' charges, and gives any maximum of the density on a bond between two like atoms of a non-metal or metalloid to those atoms.", "Electrons between the atoms, as in an electride, count as an atom's unless the density has a maximum there.", "The remaining notes are on the crystal's structure and ground state.", "r²SCAN puts the magnetic metals Cr, Fe and Co too low in energy beside many of their compounds, so one that has been made can seem unstable, most of all where that element is among its competing phases.", "r²SCAN can give a metal moments that are too large, or that the real one lacks, and can choose the wrong order."], "values": {"mean_charges_e": {"Co": 0.11, "Ni": -0.08, "Cu": -0.03}, "mean_basin_volumes_Å3": {"Co": 10.8, "Ni": 11.0, "Cu": 11.0}}, "structure": {"cell": {"a": 2.476, "c": 6.195}, "sites": [["Co", "1a", 0, 0, 0], ["Ni", "1b", "1/3", "2/3", 0.3231], ["Cu", "1c", "2/3", "1/3", 0.659]], "relaxed_in": "r²SCAN", "starting_structure": "a calculated one from the Alexandria database"}, "ground_state": {"method": "r²SCAN", "program": "our DFT code", "energy_above_hull_meV_per_atom": 83, "magnetic_order": "antiferromagnetic"}, "run_times": {"this_property": ["Our DFT code, r²SCAN single point with Bader charges (6 atoms, 3,528 k-points, spin-polarised): 44 s on 16 vCPUs (Intel Xeon)."]}}